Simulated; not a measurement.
{"formula": "Cs3Sr2PaSe6", "space_group": "C2/m", "property": "effective masses", "method": {"name": "r²SCAN+rVV10 without spin–orbit coupling or phonons, as the bare bands' conductivity masses, averaged over each edge's carriers at 300 K", "program": "The DFT code and BoltzTraP2 26.3.1"}, "notes": ["A carrier's mass is the harmonic mean over directions.", "The distance to the next band is the least at one k-point, among the states within 0.1 eV of the edge.", "A density-of-states mass gives the effective density of states at 300 K, and can lie under the conductivity mass where a band isn't parabolic.", "Values are capped at 50 mₑ. A heavier mass is only rough, and the interpolation's noise can make it far too light.", "In reality an actinide's 5f bands are much changed by spin–orbit coupling and by correlation, which are left out, so the figures for any edge that is made of them are only a rough guide.", "Coordinates of k are in the reciprocal axes of the conventional cell.", "The remaining notes are on the crystal's structure and ground state.", "Few compounds of Pa have been made, so a missing competing phase is likelier than usual.", "The gap in r²SCAN+rVV10 is typically 20 to 30% too narrow, by our tests.", "With spin–orbit coupling a gap in r²SCAN+rVV10 is usually too narrow, so it needn't be nearer the real one than the gap without."], "caution": "Some of these results are doubtful; see the notes after them.", "values": {"electron_mass_mₑ": "over 50", "electron_masses_by_direction_mₑ": {"along b": "over 50", "at 8° from a": "over 50", "at 8° from the normal to the ab plane": "over 50"}, "electron_density_of_states_mass_mₑ": 22, "effective_density_of_conduction_states_at_300_K_per_cm3": 2.6e+21, "conduction_bottom_at": "near k = (0.08, 1, 0.4)", "distance_to_the_next_conduction_band_eV": 0.16, "hole_mass_mₑ": 2.8, "hole_masses_by_direction_mₑ": {"at 3° from a": 2.3, "along b": 2.7, "at 3° from the normal to the ab plane": 3.7}, "hole_density_of_states_mass_mₑ": 5.3, "effective_density_of_valence_states_at_300_K_per_cm3": 3e+20, "valence_top_at": "near k = (0.08, 1, 0.4)", "distance_to_the_next_valence_band_eV": 0.05}, "structure": {"cell": {"a": 7.664, "b": 13.236, "c": 8.65, "beta": 107.01}, "sites": [["Cs", "2a", 0, 0, 0], ["Cs", "4g", 0, 0.3236, 0], ["Sr", "4h", 0, 0.1656, 0.5], ["Pa", "2d", 0, 0.5, 0.5], ["Se", "4i", 0.2643, 0, 0.6955], ["Se", "8j", 0.2146, 0.3487, 0.6905]], "relaxed_in": "r²SCAN+rVV10", "starting_structure": "a calculated one from the Alexandria database"}, "ground_state": {"method": "r²SCAN+rVV10", "program": "dft", "energy_above_hull_meV_per_atom": 0, "magnetic_order": "none"}, "notes_on_the_results": {"notes": ["Electrons, whose edge lies at a point near k = (0.08, 1, 0.4): 100 mₑ along b, 110 at 8° from a and 410 at 8° from the normal to the ab plane, with a harmonic mean of 140. Their density-of-states mass, with all bands and valleys, is 22.3 mₑ. At the edge's own wavevector, the next band lies 0.26 eV higher. Among the states within 0.1 eV of the edge, that vertical distance falls to about 0.16 eV."], "on_the_method": {"known_error": "We have no test on bands as narrow as its electrons', whose masses depend strongly on the functional, and whose real carriers often hop as small polarons."}}, "run_times": {"this_property": ["r²SCAN+rVV10 single point with band energies, 5 runs (12 atoms, 3×3×3 k-mesh): from 9 s (bands at 52 k-points) to 26 s (bands at 320 k-points) on 16 vCPUs (AMD EPYC), summing to 76 s.", "r²SCAN+rVV10 single point with band energies (12 atoms, 3×3×3 k-mesh, bands at 1 k-point): 14 s on 4 vCPUs (Intel Xeon).", "BoltzTraP2, band interpolation and Boltzmann transport (12 atoms, 12 bands, 426 irreducible k-points): 7 s on 4 vCPUs (AMD EPYC).", "Together these used 22 vCPU-minutes."]}}